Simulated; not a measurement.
{"material": "amorphous SiO₂/largely crystalline HfO₂ with an oxide layer of 75% Ca and 25% Ra", "family": "dipole layers between amorphous silica and largely crystalline hafnia", "design": {"dopant": "Ca", "codopant": "Ra", "share": 25}, "added_cations_1e14_per_cm2": {"Ca": 5.44, "Ra": 1.81}, "method": "Learned potentials made this structure. NEP89 quenched the two films, and PET-MAD relaxed them, and then, with every mass set to 25 u, melted the middle of the stack at 5000 K, held it at 3200 K for 4.5 ps, cooled it to 1400 K in 9 ps and then to 100 K, and relaxed it. r²SCAN at 500 eV (PAW, Γ point, dipole correction) then relaxed it for up to 12 steps, towards 0.12 eV/Å. Atoms tagged 0 stayed where the potentials put them, and those tagged 2 moved as one body. The undoped stacks' and crystalline oxides' values were calculated beforehand in the DFT code, with the same PAW files. A threshold shift is the vacuum step of a blank, which is the same stack with a layer of HfO₂, less this stack's.", "check_against_measurements": "This method missed its check: for six elements, differences between mean shifts were 0.32 V off, where 0.25 was allowed and predicting no change gives 0.44. That supports a large change's direction, and not its size. The other quantities are unchecked. No measured shift was compared for Ca. No measured shift was compared for Ra.", "limits": "There is no silicon channel, gate metal or fixed charge, and the layer was put at the interface by hand. The potentials have no explicit long-range electrostatics. PET-MAD's energies favour large dipoles more than r²SCAN's do, so it probably exaggerates differences between layers. The slab's free faces can set its gap. The melt's height is fixed by an assumed volume for each oxide, which the added thickness mostly repeats.", "note": "This is one small glass. Its step scatters from glass to glass by 0.6 to 1.2 V, depending on the layer, so only the mean of many is a prediction. A state's shares are as the DFT code divides it among the atoms, and another division would give other shares.", "zero_of_the_shifts": "The blank only adds HfO₂ to HfO₂, which should shift nothing, yet its vacuum step lies 0.26 ± 0.05 V from that of the stack with no layer, for an unknown cause. So the zero of these shifts is unsure by about that much, and those from the blank were mostly more negative than the measured ones.", "threshold_shift_of_all_cells_V": {"mean": -1.107, "standard_error": 0.083, "cells": 127, "mean_from_the_stack_with_no_layer": -0.846}, "r2SCAN": {"vacuum_step_hafnia_less_silica_eV": -0.254, "slab_gap_eV": 4.151, "highest_filled_state_shares": {"Si": 0.0, "O": 0.95, "Hf": 0.04, "Ca": 0.0, "Ra": 0.0}, "lowest_empty_state_shares": {"Si": 0.13, "O": 0.67, "Hf": 0.03, "Ca": 0.13, "Ra": 0.03}, "threshold_shift_V": -1.663, "largest_force_left_eV_per_angstrom": 0.096, "dopants": {"Ca": {"effective_coordination_number": 4.19, "oxygen_bond_angstrom": 2.303, "share_of_its_oxygens_on_Si": 0.56, "share_of_its_oxygens_on_Hf": 0.44}, "Ra": {"effective_coordination_number": 5.56, "oxygen_bond_angstrom": 2.749, "share_of_its_oxygens_on_Si": 0.42, "share_of_its_oxygens_on_Hf": 0.67}}, "Si_O_Si_bridges": 43, "oxygens_on_one_Si": 10, "O_O_bonds": 0}, "structure_from_the_learned_potentials": {"cell_angstrom": [10.5, 10.5, 29.0], "elements": "Si Si O O Si O Si O O O O O Si O O O Si O O O O Si O O Si O O O O O Si O O O O O O Si O O Si O O O Si O O O O O O Si O Si O O O Si O Si Si O Si Si Si Si Si O Si O Si O O O O Hf O Hf O O Hf O O Hf Hf Hf O Hf Hf O Hf O O O O O O O O Hf Hf O O O Hf Hf O Hf O O O O O Hf O O Hf Hf O O O Hf O O O O O Hf O O O Hf Hf O O O O Hf Hf Hf O O O O Ca O Ca Ca O O Ca Ca Ra Ca Ra O O O O O", "tags": "1110110010101001010011110011100110001110111001110010000001111010000001102221222211111211211112222121222122122211211222111121112111222122112121211111111111111111", "positions_angstrom": [[10.065, 7.558, 11.598], [10.283, 4.675, 11.304], [9.538, 7.55, 10.072], [8.092, 8.083, 7.799], [0.229, 2.88, 9.084], [8.728, 7.666, 12.538], [3.524, 4.917, 7.824], [3.116, 3.634, 6.88], [2.538, 9.491, 13.366], [4.098, 6.416, 5.332], [4.325, 3.563, 11.653], [0.769, 2.7, 5.903], [1.65, 9.941, 12.13], [2.774, 8.664, 6.302], [2.64, 6.227, 7.465], [7.324, 1.242, 9.94], [5.498, 5.743, 5.965], [0.402, 4.325, 9.841], [1.29, 6.825, 5.377], [4.812, 10.078, 5.896], [3.873, 8.049, 10.122], [4.783, 3.54, 10.141], [0.301, 6.11, 11.879], [5.05, 10.355, 10.61], [6.309, 0.128, 6.091], [5.06, 5.32, 7.471], [3.18, 6.797, 15.269], [4.891, 4.749, 15.382], [3.642, 4.55, 9.413], [6.863, 2.955, 7.534], [2.055, 2.389, 6.86], [5.122, 2.256, 9.216], [8.862, 1.756, 12.487], [10.346, 6.828, 7.718], [1.585, 2.335, 8.418], [8.13, 5.674, 8.812], [2.467, 10.213, 10.752], [7.606, 1.491, 13.523], [8.278, 0.648, 14.715], [6.619, 6.899, 5.909], [10.3, 1.909, 11.829], [7.442, 9.262, 10.914], [6.844, 6.667, 10.966], [3.594, 10.123, 8.332], [2.75, 7.057, 6.072], [8.655, 4.721, 11.2], [6.181, 4.426, 10.108], [6.823, 2.802, 13.953], [6.418, 1.572, 5.331], [9.166, 7.465, 5.477], [0.824, 0.847, 12.49], [3.431, 10.082, 6.725], [10.021, 4.987, 5.966], [7.791, 7.989, 6.191], [2.642, 0.963, 6.361], [6.151, 4.342, 5.357], [6.517, 0.387, 7.676], [4.453, 6.162, 16.039], [0.511, 8.792, 11.882], [3.738, 9.614, 9.886], [6.608, 0.152, 10.935], [9.66, 3.036, 7.887], [7.481, 5.323, 10.254], [9.029, 7.041, 8.638], [10.364, 6.546, 6.107], [6.956, 3.012, 5.901], [6.589, 1.735, 8.561], [8.534, 3.008, 5.504], [9.867, 3.431, 6.312], [10.252, 1.826, 10.22], [7.23, 7.98, 11.905], [7.341, 9.453, 5.638], [6.001, 7.357, 23.662], [8.393, 9.106, 21.655], [3.193, 0.356, 23.61], [2.869, 1.654, 16.185], [5.672, 2.107, 21.851], [9.81, 0.353, 22.14], [6.0, 0.357, 23.663], [3.144, 9.108, 21.653], [0.375, 7.298, 18.126], [10.232, 3.843, 16.189], [1.642, 3.88, 19.748], [2.974, 2.228, 19.525], [0.172, 3.852, 18.172], [7.145, 9.106, 23.24], [1.821, 7.257, 19.64], [8.297, 1.884, 19.523], [4.559, 7.357, 22.136], [9.6, 9.17, 17.928], [2.932, 9.031, 19.511], [1.851, 0.356, 19.631], [6.877, 9.208, 17.893], [5.672, 5.606, 21.85], [3.143, 2.108, 21.653], [0.751, 0.354, 23.666], [3.143, 5.61, 21.654], [4.136, 1.723, 17.815], [8.441, 3.858, 23.614], [8.21, 5.816, 19.576], [1.897, 5.604, 23.241], [6.0, 3.858, 23.664], [0.422, 9.105, 21.853], [5.746, 7.183, 16.221], [7.146, 5.606, 23.241], [1.896, 2.104, 23.241], [1.624, 2.255, 17.875], [7.146, 2.106, 23.241], [0.751, 3.855, 23.669], [3.192, 3.857, 23.609], [7.062, 7.534, 19.844], [4.326, 7.299, 19.977], [8.393, 2.108, 21.656], [5.64, 7.408, 18.351], [6.686, 5.561, 18.383], [3.193, 7.357, 23.612], [9.809, 7.354, 22.141], [4.56, 3.858, 22.136], [4.349, 0.424, 20.046], [9.156, 3.826, 19.809], [4.268, 1.007, 14.939], [2.947, 5.515, 19.428], [0.421, 5.605, 21.854], [9.618, 1.903, 17.981], [9.46, 5.714, 18.028], [9.597, 7.425, 19.945], [0.42, 2.105, 21.856], [5.619, 0.361, 18.484], [4.195, 3.862, 19.965], [1.502, 5.468, 17.8], [0.753, 7.354, 23.666], [1.898, 9.103, 23.24], [9.809, 3.854, 22.142], [0.284, 7.376, 16.059], [8.442, 7.357, 23.615], [8.442, 0.355, 23.613], [7.059, 0.26, 19.945], [8.264, 9.137, 19.524], [4.56, 0.358, 22.138], [0.489, 0.306, 18.166], [5.671, 9.108, 21.85], [9.631, 0.31, 19.972], [8.393, 5.609, 21.656], [4.092, 6.02, 17.692], [2.012, 8.726, 15.589], [6.556, 0.637, 12.508], [4.722, 9.905, 13.498], [4.506, 3.115, 13.866], [0.24, 3.446, 12.28], [1.21, 0.434, 16.085], [10.458, 2.017, 15.01], [4.458, 6.315, 11.129], [8.267, 8.553, 15.582], [1.37, 5.313, 15.518], [7.186, 3.903, 16.383], [6.08, 8.143, 12.97], [4.364, 9.157, 18.095], [2.294, 3.103, 15.042], [1.638, 9.013, 17.878], [6.834, 2.021, 18.169]]}, "structure_after_r2SCAN": {"cell_angstrom": [10.5, 10.5, 29.0], "elements": "Si Si O O Si O Si O O O O O Si O O O Si O O O O Si O O Si O O O O O Si O O O O O O Si O O Si O O O Si O O O O O O Si O Si O O O Si O Si Si O Si Si Si Si Si O Si O Si O O O O Hf O Hf O O Hf O O Hf Hf Hf O Hf Hf O Hf O O O O O O O O Hf Hf O O O Hf Hf O Hf O O O O O Hf O O Hf Hf O O O Hf O O O O O Hf O O O Hf Hf O O O O Hf Hf Hf O O O O Ca O Ca Ca O O Ca Ca Ra Ca Ra O O O O O", "tags": "1110110010101001010011110011100110001110111001110010000001111010000001102221222211111211211112222121222122122211211222111121112111222122112121211111111111111111", "positions_angstrom": [[10.042, 7.553, 11.592], [10.275, 4.661, 11.302], [9.551, 7.57, 10.056], [8.092, 8.083, 7.799], [0.232, 2.882, 9.088], [8.657, 7.637, 12.474], [3.524, 4.917, 7.824], [3.116, 3.634, 6.88], [2.66, 9.474, 13.187], [4.098, 6.416, 5.332], [4.388, 3.722, 11.619], [0.769, 2.7, 5.903], [1.666, 9.924, 12.041], [2.774, 8.664, 6.302], [2.64, 6.227, 7.465], [7.308, 1.199, 9.93], [5.498, 5.743, 5.965], [0.403, 4.334, 9.834], [1.29, 6.825, 5.377], [4.812, 10.078, 5.896], [3.882, 8.002, 10.186], [4.808, 3.574, 10.098], [0.276, 6.104, 11.883], [4.995, 10.347, 10.556], [6.309, 0.128, 6.091], [5.06, 5.32, 7.471], [3.265, 6.94, 14.793], [5.092, 5.018, 14.932], [3.634, 4.512, 9.377], [6.863, 2.955, 7.534], [2.055, 2.389, 6.86], [5.101, 2.239, 9.194], [8.902, 1.628, 12.48], [10.346, 6.828, 7.718], [1.585, 2.335, 8.418], [8.13, 5.674, 8.812], [2.365, 10.145, 10.604], [7.568, 1.42, 13.427], [8.127, 0.564, 14.661], [6.619, 6.899, 5.909], [10.323, 1.885, 11.826], [7.361, 9.187, 10.812], [6.778, 6.563, 10.908], [3.594, 10.123, 8.332], [2.75, 7.057, 6.072], [8.654, 4.709, 11.197], [6.309, 4.23, 9.994], [6.884, 2.79, 13.802], [6.418, 1.572, 5.331], [9.166, 7.465, 5.477], [0.888, 0.833, 12.42], [3.431, 10.082, 6.725], [10.021, 4.987, 5.966], [7.791, 7.989, 6.191], [2.642, 0.963, 6.361], [6.151, 4.342, 5.357], [6.517, 0.387, 7.676], [4.525, 6.347, 15.635], [0.479, 8.78, 11.941], [3.713, 9.55, 9.871], [6.548, 0.092, 10.877], [9.66, 3.036, 7.887], [7.473, 5.252, 10.223], [9.029, 7.041, 8.638], [10.364, 6.546, 6.107], [6.956, 3.012, 5.901], [6.589, 1.735, 8.561], [8.534, 3.008, 5.504], [9.867, 3.431, 6.312], [10.243, 1.836, 10.213], [7.173, 7.898, 11.783], [7.341, 9.453, 5.638], [6.034, 7.446, 23.329], [8.426, 9.195, 21.322], [3.226, 0.445, 23.277], [2.816, 1.75, 15.928], [5.705, 2.196, 21.518], [9.843, 0.442, 21.807], [6.033, 0.446, 23.33], [3.177, 9.197, 21.32], [0.395, 7.372, 17.827], [10.305, 3.939, 15.897], [1.675, 3.994, 19.437], [2.986, 2.317, 19.226], [0.208, 3.962, 17.868], [7.178, 9.195, 22.907], [1.85, 7.333, 19.325], [8.296, 1.986, 19.164], [4.592, 7.446, 21.803], [9.621, 9.215, 17.633], [2.968, 9.119, 19.196], [1.882, 0.425, 19.364], [6.884, 9.316, 17.592], [5.705, 5.695, 21.517], [3.176, 2.197, 21.32], [0.784, 0.442, 23.333], [3.176, 5.699, 21.32], [4.093, 1.816, 17.531], [8.474, 3.947, 23.281], [8.211, 5.924, 19.254], [1.93, 5.693, 22.908], [6.033, 3.947, 23.331], [0.454, 9.194, 21.52], [5.737, 7.451, 15.863], [7.179, 5.695, 22.908], [1.929, 2.194, 22.908], [1.57, 2.301, 17.636], [7.178, 2.195, 22.908], [0.784, 3.944, 23.336], [3.225, 3.946, 23.276], [7.074, 7.64, 19.524], [4.354, 7.387, 19.626], [8.426, 2.197, 21.323], [5.658, 7.547, 18.007], [6.69, 5.712, 18.037], [3.226, 7.446, 23.279], [9.842, 7.443, 21.808], [4.593, 3.947, 21.803], [4.385, 0.513, 19.719], [9.174, 3.907, 19.45], [4.24, 0.992, 14.805], [2.998, 5.611, 19.08], [0.454, 5.694, 21.521], [9.564, 1.932, 17.559], [9.459, 5.806, 17.703], [9.61, 7.501, 19.627], [0.453, 2.194, 21.523], [5.636, 0.489, 18.146], [4.229, 3.958, 19.621], [1.53, 5.545, 17.489], [0.786, 7.444, 23.332], [1.93, 9.192, 22.907], [9.842, 3.943, 21.808], [0.349, 7.417, 15.772], [8.475, 7.446, 23.282], [8.475, 0.444, 23.28], [7.08, 0.375, 19.609], [8.265, 9.235, 19.197], [4.593, 0.447, 21.805], [0.501, 0.351, 17.923], [5.704, 9.196, 21.517], [9.654, 0.419, 19.633], [8.426, 5.698, 21.323], [4.1, 6.178, 17.271], [1.996, 8.811, 15.335], [6.53, 0.538, 12.457], [4.81, 9.741, 13.673], [4.614, 3.147, 13.75], [0.222, 3.432, 12.27], [1.147, 0.512, 15.81], [10.019, 1.898, 15.174], [4.403, 6.5, 11.655], [8.288, 8.489, 15.361], [1.444, 5.365, 15.192], [7.329, 4.13, 16.093], [5.98, 8.005, 12.815], [4.358, 9.281, 17.754], [2.575, 3.333, 14.9], [1.651, 9.103, 17.596], [6.817, 2.17, 17.859]]}, "run_times": ["melt and quench of 2 cells with the learned potential PET-MAD, 64 runs (160 atoms): 3,443 to 6,582 s each on 4 vCPUs (AMD EPYC, Intel Xeon).", "r²SCAN relaxation, 127 runs (160 atoms): 231 to 2,718 s each on 16 vCPUs (AMD EPYC, Intel Xeon).", "HSE06 single point, 4 runs (160 atoms): 812 to 946 s each on 16 vCPUs (Intel Xeon)."]}